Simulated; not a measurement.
{"material": "Cu₃Au(111) on ZrO₂(101) (tetragonal zirconia structure)", "family": "metal films on oxides and halides", "design": {"metal": "Cu3Au(111)", "substrate": "t-ZrO2(101)"}, "interface": "Cu₃Au(111) on ZrO₂(101) (tetragonal zirconia structure)", "metal_structure": "L1₂", "model": "A clean film on a clean face, at 0 K. It is strained to a common cell with at least six of its atoms to a layer, and never to a smaller one or a multiple of that, even where the two lattices match, so it usually meets the face at many different sites. The work of adhesion is the work to part them, or twice the metal's surface energy if that is less. The contact angle follows from it by the Young–Dupré equation.", "method": "r²SCAN+rVV10 with PAW at 450 eV, in the DFT code. The learned potential PET-MAD searched for the face's reconstruction and the film's placing, and DFT relaxed the lowest that it found, with the ceramic's lower half held and the film's outer layers rigid. There is no dipole correction. Each material's crystal and surface energy, and an insulator's band edges, were calculated once beforehand, and aren't among this design's timed runs.", "check_against_measurements": {"summary": "The work of adhesion was compared with published wetting, mostly read at second hand (Harding 1970, Ogino 1973, Li 1992, Gladkikh 2015, and others). Nearly all is of liquid drops, whose works were divided by 0.78, the median ratio of the liquids' measured tensions to the calculated surface energies. On 46 pairs, changes were 0.73 J/m² off, against 0.84 for predicting none, but changes of substrate alone were no better than predicting none, and Fe, Co and Ni on silica came out about 1 J/m² too low. So the least change is supported only for a change of metal. A single contact angle, fitted to all pairs, does better, at 0.60. Pairs that reacted in the laboratory were left out, though some are allowed here, such as Ti on MgO. The angle was not scored, and the height and the barrier are unchecked. Three pairs that were found later, on Y₂O₃ and BaTiO₃, were missed by 0.4 to 0.6 J/m², and leave those figures nearly as they are. Only 16 of the listed crystals were compared, so the rest are unchecked, as are films of Sb, Bi and compounds.", "properties": {"work of adhesion": {"bar": "missed, with an error in a change of 0.73 J/m² where at most 0.45 was allowed, and 73% of signs right where 80% were needed", "least_change_taken_as_resolved": "0.8 J/m²"}}, "failed": {"a work of adhesion's change between two substrates": "an error in a change of 0.68 J/m², against a bar of 0.45 and 0.60 for predicting no change"}}, "known_limit": "The work to part is the strained film's, while the metal's surface energy is the unstrained one. The contact angle, the cap on the work of adhesion and any interface energy therefore mix the two, and may be biased where the strain changes the film's area by over 5%, as it does in this cell. The size of that bias wasn't calculated.", "warnings": ["To fit the cell, the film is strained by over 7% in one direction, far more than a thick film would hold. The work to part is that strained film's, while the metal's surface energy, which sets the contact angle and caps the work of adhesion, is the unstrained one.", "The film is perfectly ordered, and none of its elements is let gather at a face. Its contact angle is only formal."], "work_of_adhesion_J_per_m2": 0.83, "work_to_part_J_per_m2": 0.83, "work_to_part_before_sides_relax_J_per_m2": 1.11, "work_to_part_by_PET_MAD_J_per_m2": 0.48, "given_back_as_sides_relax_J_per_m2": {"film": 0.09, "ceramic": 0.19}, "contact_angle_degrees": 119, "metal_surface_energy_J_per_m2": 1.63, "ceramic_surface_energy_mean_of_both_faces_J_per_m2": 1.48, "first_layer_above_highest_ceramic_atom_angstrom": 2.06, "first_layer_to_nearest_ceramic_atom": {"Au–O": {"least_angstrom": 2.35, "mean_angstrom": 2.79, "film_atoms": 6, "film_atoms_near_the_least": 2, "near_means_within_angstrom": 0.35}, "Au–Zr": {"least_angstrom": 3.09, "mean_angstrom": 3.24, "film_atoms": 6, "film_atoms_near_the_least": 6, "near_means_within_angstrom": 0.35}, "Cu–O": {"least_angstrom": 2.01, "mean_angstrom": 2.62, "film_atoms": 18, "film_atoms_near_the_least": 8, "near_means_within_angstrom": 0.35}, "Cu–Zr": {"least_angstrom": 3.12, "mean_angstrom": 3.32, "film_atoms": 18, "film_atoms_near_the_least": 16, "near_means_within_angstrom": 0.35}}, "in_the_top_angstrom_of_a_cell_of_the_bare_face": "2 O and 2 Zr", "area_angstrom2": 136.3, "film_principal_strains": [0.0362, -0.0834], "angle_as_laid_between_film_shortest_in_plane_bond_and_face_shortest_repeat_degrees": 0.0, "k_mesh": [3, 2, 1], "electron_barrier_with_HSE06_edges_eV": 1.81, "ceramic_HSE06_gap_on_its_mesh_eV": 5.71, "barrier_range_over_the_middle_atoms_eV": 0.64, "barrier_definition": "The bulk's HSE06 conduction edge, lined up on the electrostatic potential at the slab's middle atoms, less the slab's r²SCAN+rVV10 Fermi level. The range is the span of those atoms' line-ups. That span is between single sites of a thin, relaxed slab, and isn't the mean's error. In 173 test designs the innermost atoms alone moved the mean by at most about 0.25 eV.", "bulk_HSE06_and_r2SCAN_edges_seconds_on_16_CPUs": 43, "crystals": ["Cu₃Au is indexed in Pm-3m, with a = 3.716 Å, as DFT relaxed it. It started from the Crystallography Open Database's entry 9013496, which PET-MAD relaxed first."], "structure_relaxed_by_PET_MAD": {"cell_angstrom": [[0.0, -10.78, 0.0], [12.642, -3.593, 0.0], [0.0, 0.0, 27.423]], "elements": ["O", "O", "O", "O", "O", "O", "O", "O", "O", "O", "O", "O", "Zr", "Zr", "Zr", "Zr", "Zr", "Zr", "Zr", "Zr", "Zr", "Zr", "Zr", "Zr", "O", "O", "O", "O", "O", "O", "O", "O", "O", "O", "O", "O", "O", "O", "O", "O", "O", "O", "O", "O", "O", "O", "O", "O", "Zr", "Zr", "Zr", "Zr", "Zr", "Zr", "Zr", "Zr", "Zr", "Zr", "Zr", "Zr", "O", "O", "O", "O", "O", "O", "O", "O", "O", "O", "O", "O", "O", "O", "O", "O", "O", "O", "O", "O", "O", "O", "O", "O", "Zr", "Zr", "Zr", "Zr", "Zr", "Zr", "Zr", "Zr", "Zr", "Zr", "Zr", "Zr", "O", "O", "O", "O", "O", "O", "O", "O", "O", "O", "O", "O", "Cu", "Cu", "Cu", "Cu", "Cu", "Cu", "Cu", "Cu", "Cu", "Cu", "Cu", "Cu", "Cu", "Cu", "Cu", "Cu", "Cu", "Cu", "Au", "Au", "Au", "Au", "Au", "Au", "Cu", "Cu", "Cu", "Cu", "Cu", "Cu", "Cu", "Cu", "Cu", "Cu", "Cu", "Cu", "Cu", "Cu", "Cu", "Cu", "Cu", "Cu", "Au", "Au", "Au", "Au", "Au", "Au", "Cu", "Cu", "Cu", "Cu", "Cu", "Cu", "Cu", "Cu", "Cu", "Cu", "Cu", "Cu", "Cu", "Cu", "Cu", "Cu", "Cu", "Cu", "Au", "Au", "Au", "Au", "Au", "Au", "Cu", "Cu", "Cu", "Cu", "Cu", "Cu", "Cu", "Cu", "Cu", "Cu", "Cu", "Cu", "Cu", "Cu", "Cu", "Cu", "Cu", "Cu", "Au", "Au", "Au", "Au", "Au", "Au"], "positions_angstrom": [[5.3, -8.796, 5.5], [5.3, -5.202, 5.5], [11.621, -8.796, 5.5], [5.3, -1.609, 5.5], [11.621, -5.202, 5.5], [11.621, -12.389, 5.5], [1.806, -10.736, 5.751], [1.806, -7.143, 5.751], [8.127, -10.736, 5.751], [1.806, -3.549, 5.751], [8.127, -7.143, 5.751], [8.127, -3.549, 5.751], [0.832, -8.908, 6.36], [0.832, -5.314, 6.36], [7.153, -8.908, 6.36], [0.832, -1.721, 6.36], [7.153, -5.314, 6.36], [7.153, -12.501, 6.36], [4.074, -10.854, 6.455], [4.074, -7.261, 6.455], [10.395, -10.854, 6.455], [4.074, -3.668, 6.455], [10.395, -7.261, 6.455], [10.395, -3.668, 6.455], [3.239, -8.99, 7.049], [3.239, -5.397, 7.049], [9.56, -8.99, 7.049], [3.239, -1.803, 7.049], [9.56, -5.397, 7.049], [9.56, -12.584, 7.049], [5.955, -10.671, 7.276], [5.955, -7.078, 7.276], [12.276, -10.671, 7.276], [5.955, -3.484, 7.276], [12.276, -7.078, 7.276], [12.276, -14.265, 7.276], [1.065, -8.886, 8.438], [1.065, -5.293, 8.438], [7.386, -8.886, 8.438], [1.065, -1.7, 8.438], [7.386, -5.293, 8.438], [7.386, -12.48, 8.438], [3.822, -10.78, 8.737], [3.822, -7.187, 8.737], [10.144, -10.78, 8.737], [3.822, -3.594, 8.737], [10.144, -7.187, 8.737], [10.144, -3.594, 8.737], [2.968, -8.984, 9.327], [2.968, -5.39, 9.327], [9.289, -8.984, 9.327], [2.968, -1.797, 9.327], [9.289, -5.39, 9.327], [9.289, -12.577, 9.327], [6.129, -10.78, 9.327], [6.129, -7.187, 9.327], [12.45, -10.78, 9.327], [6.129, -3.594, 9.327], [12.45, -7.187, 9.327], [12.45, -3.594, 9.327], [5.27, -8.974, 9.992], [5.274, -5.383, 9.974], [11.59, -8.992, 9.998], [5.302, -1.791, 10.036], [11.585, -5.362, 9.99], [11.568, -12.554, 9.93], [1.672, -10.67, 10.215], [1.689, -7.072, 10.259], [8.019, -10.758, 10.238], [1.726, -3.543, 10.193], [8.003, -7.112, 10.203], [7.996, -3.473, 10.258], [3.127, -8.917, 11.414], [3.191, -5.305, 11.49], [9.43, -8.913, 11.356], [3.132, -1.665, 11.353], [9.424, -5.335, 11.361], [9.511, -12.531, 11.515], [5.875, -10.722, 11.766], [5.87, -7.173, 11.734], [12.166, -10.824, 11.75], [5.816, -3.638, 11.797], [12.208, -7.162, 11.609], [12.136, -3.502, 11.703], [4.978, -8.974, 12.325], [5.038, -5.45, 12.364], [11.338, -8.952, 12.234], [5.001, -1.794, 12.301], [11.329, -5.377, 12.228], [11.352, -12.56, 12.373], [1.876, -10.762, 12.262], [1.879, -7.146, 12.324], [8.176, -10.744, 12.292], [1.835, -3.54, 12.239], [8.276, -7.16, 12.24], [8.198, -3.572, 12.312], [1.027, -8.977, 12.992], [0.924, -5.339, 12.77], [7.359, -8.906, 12.958], [0.893, -1.747, 12.743], [7.373, -5.405, 12.962], [7.27, -12.557, 12.818], [3.715, -10.748, 13.199], [3.746, -7.221, 13.259], [10.009, -10.456, 13.253], [3.595, -3.209, 13.27], [10.181, -7.142, 13.055], [10.036, -3.824, 13.276], [11.779, -14.057, 15.469], [15.943, -17.141, 15.222], [20.195, -20.035, 15.043], [11.7, -19.515, 15.561], [16.03, -22.297, 15.214], [20.119, -14.752, 15.499], [9.674, -15.206, 15.259], [13.797, -18.248, 15.529], [18.238, -21.281, 15.622], [9.643, -20.738, 15.212], [13.848, -12.795, 15.134], [18.049, -15.893, 15.498], [11.702, -16.687, 15.552], [15.909, -19.674, 15.524], [20.184, -22.82, 14.987], [11.739, -11.363, 15.433], [15.956, -14.322, 15.176], [20.086, -17.242, 15.467], [9.638, -12.583, 15.393], [13.837, -15.564, 15.359], [18.086, -18.628, 15.289], [9.634, -17.975, 15.4], [13.809, -20.892, 15.364], [18.081, -13.16, 15.429], [10.19, -11.15, 17.55], [14.394, -14.156, 17.442], [18.624, -17.199, 17.608], [10.155, -16.617, 17.588], [14.427, -19.601, 17.624], [18.588, -22.648, 17.694], [8.127, -12.415, 17.637], [12.311, -15.397, 17.635], [16.504, -18.338, 17.558], [7.941, -17.767, 17.311], [12.344, -20.814, 17.649], [16.479, -13.01, 17.506], [10.193, -13.93, 17.594], [14.413, -16.886, 17.575], [18.566, -19.813, 17.65], [10.183, -19.281, 17.596], [14.442, -11.591, 17.401], [18.631, -14.499, 17.657], [8.082, -9.653, 17.476], [12.291, -12.691, 17.626], [16.488, -15.663, 17.514], [8.088, -15.141, 17.481], [12.302, -18.095, 17.665], [16.508, -21.116, 17.613], [8.692, -13.746, 19.778], [12.906, -16.74, 19.778], [17.12, -19.735, 19.778], [8.692, -19.136, 19.778], [12.906, -11.35, 19.778], [17.12, -14.344, 19.778], [10.799, -12.548, 19.778], [15.013, -15.542, 19.778], [19.227, -18.537, 19.778], [10.799, -17.938, 19.778], [15.013, -20.932, 19.778], [19.227, -13.147, 19.778], [8.692, -11.05, 19.778], [12.906, -14.045, 19.778], [17.12, -17.04, 19.778], [8.692, -16.441, 19.778], [12.906, -19.435, 19.778], [17.12, -22.43, 19.778], [10.799, -15.243, 19.778], [15.013, -18.237, 19.778], [19.227, -21.232, 19.778], [10.799, -20.633, 19.778], [15.013, -12.847, 19.778], [19.227, -15.842, 19.778], [11.501, -13.945, 21.923], [15.715, -16.94, 21.923], [19.929, -19.934, 21.923], [11.501, -19.335, 21.923], [15.715, -22.33, 21.923], [19.929, -14.544, 21.923], [9.394, -15.143, 21.923], [13.608, -18.138, 21.923], [17.822, -21.132, 21.923], [9.394, -20.533, 21.923], [13.608, -12.747, 21.923], [17.822, -15.742, 21.923], [11.501, -16.64, 21.923], [15.715, -19.635, 21.923], [19.929, -22.63, 21.923], [11.501, -11.25, 21.923], [15.715, -14.245, 21.923], [19.929, -17.239, 21.923], [9.394, -12.448, 21.923], [13.608, -15.442, 21.923], [17.822, -18.437, 21.923], [9.394, -17.838, 21.923], [13.608, -20.833, 21.923], [17.822, -13.047, 21.923]]}, "structure_relaxed_by_DFT": {"cell_angstrom": [[0.0, -10.78, 0.0], [12.642, -3.593, 0.0], [0.0, 0.0, 27.423]], "elements": ["O", "O", "O", "O", "O", "O", "O", "O", "O", "O", "O", "O", "Zr", "Zr", "Zr", "Zr", "Zr", "Zr", "Zr", "Zr", "Zr", "Zr", "Zr", "Zr", "O", "O", "O", "O", "O", "O", "O", "O", "O", "O", "O", "O", "O", "O", "O", "O", "O", "O", "O", "O", "O", "O", "O", "O", "Zr", "Zr", "Zr", "Zr", "Zr", "Zr", "Zr", "Zr", "Zr", "Zr", "Zr", "Zr", "O", "O", "O", "O", "O", "O", "O", "O", "O", "O", "O", "O", "O", "O", "O", "O", "O", "O", "O", "O", "O", "O", "O", "O", "Zr", "Zr", "Zr", "Zr", "Zr", "Zr", "Zr", "Zr", "Zr", "Zr", "Zr", "Zr", "O", "O", "O", "O", "O", "O", "O", "O", "O", "O", "O", "O", "Cu", "Cu", "Cu", "Cu", "Cu", "Cu", "Cu", "Cu", "Cu", "Cu", "Cu", "Cu", "Cu", "Cu", "Cu", "Cu", "Cu", "Cu", "Au", "Au", "Au", "Au", "Au", "Au", "Cu", "Cu", "Cu", "Cu", "Cu", "Cu", "Cu", "Cu", "Cu", "Cu", "Cu", "Cu", "Cu", "Cu", "Cu", "Cu", "Cu", "Cu", "Au", "Au", "Au", "Au", "Au", "Au", "Cu", "Cu", "Cu", "Cu", "Cu", "Cu", "Cu", "Cu", "Cu", "Cu", "Cu", "Cu", "Cu", "Cu", "Cu", "Cu", "Cu", "Cu", "Au", "Au", "Au", "Au", "Au", "Au", "Cu", "Cu", "Cu", "Cu", "Cu", "Cu", "Cu", "Cu", "Cu", "Cu", "Cu", "Cu", "Cu", "Cu", "Cu", "Cu", "Cu", "Cu", "Au", "Au", "Au", "Au", "Au", "Au"], "positions_angstrom": [[5.3, -8.796, 5.5], [5.3, -5.202, 5.5], [11.621, -8.796, 5.5], [5.3, -1.609, 5.5], [11.621, -5.202, 5.5], [11.621, -12.389, 5.5], [1.806, -10.736, 5.751], [1.806, -7.143, 5.751], [8.127, -10.736, 5.751], [1.806, -3.549, 5.751], [8.127, -7.143, 5.751], [8.127, -3.549, 5.751], [0.832, -8.908, 6.36], [0.832, -5.314, 6.36], [7.153, -8.908, 6.36], [0.832, -1.721, 6.36], [7.153, -5.314, 6.36], [7.153, -12.501, 6.36], [4.074, -10.854, 6.455], [4.074, -7.261, 6.455], [10.395, -10.854, 6.455], [4.074, -3.668, 6.455], [10.395, -7.261, 6.455], [10.395, -3.668, 6.455], [3.239, -8.99, 7.049], [3.239, -5.397, 7.049], [9.56, -8.99, 7.049], [3.239, -1.803, 7.049], [9.56, -5.397, 7.049], [9.56, -12.584, 7.049], [5.955, -10.671, 7.276], [5.955, -7.078, 7.276], [12.276, -10.671, 7.276], [5.955, -3.484, 7.276], [12.276, -7.078, 7.276], [12.276, -14.265, 7.276], [1.065, -8.886, 8.438], [1.065, -5.293, 8.438], [7.386, -8.886, 8.438], [1.065, -1.7, 8.438], [7.386, -5.293, 8.438], [7.386, -12.48, 8.438], [3.822, -10.78, 8.737], [3.822, -7.187, 8.737], [10.144, -10.78, 8.737], [3.822, -3.594, 8.737], [10.144, -7.187, 8.737], [10.144, -3.594, 8.737], [2.968, -8.984, 9.327], [2.968, -5.39, 9.327], [9.289, -8.984, 9.327], [2.968, -1.797, 9.327], [9.289, -5.39, 9.327], [9.289, -12.577, 9.327], [6.129, -10.78, 9.327], [6.129, -7.187, 9.327], [12.45, -10.78, 9.327], [6.129, -3.594, 9.327], [12.45, -7.187, 9.327], [12.45, -3.594, 9.327], [5.257, -8.971, 9.93], [5.257, -5.385, 9.9], [11.587, -8.989, 9.963], [5.29, -1.789, 9.985], [11.58, -5.367, 9.95], [11.546, -12.561, 9.8], [1.678, -10.684, 10.197], [1.699, -7.09, 10.248], [8.022, -10.755, 10.223], [1.727, -3.549, 10.178], [8.006, -7.117, 10.198], [8.007, -3.488, 10.24], [3.137, -8.948, 11.409], [3.203, -5.304, 11.485], [9.444, -8.914, 11.341], [3.138, -1.671, 11.332], [9.444, -5.346, 11.347], [9.531, -12.527, 11.497], [5.847, -10.721, 11.716], [5.844, -7.175, 11.708], [12.126, -10.855, 11.7], [5.783, -3.642, 11.737], [12.191, -7.161, 11.573], [12.108, -3.489, 11.653], [4.985, -8.976, 12.361], [5.049, -5.45, 12.393], [11.347, -8.972, 12.219], [5.0, -1.799, 12.286], [11.34, -5.368, 12.207], [11.343, -12.572, 12.455], [1.886, -10.752, 12.248], [1.881, -7.156, 12.32], [8.183, -10.752, 12.276], [1.841, -3.546, 12.227], [8.282, -7.167, 12.24], [8.211, -3.569, 12.293], [0.996, -8.985, 12.958], [0.909, -5.347, 12.703], [7.357, -8.917, 12.908], [0.896, -1.746, 12.701], [7.368, -5.402, 12.895], [7.266, -12.564, 12.771], [3.704, -10.762, 13.191], [3.736, -7.24, 13.242], [10.01, -10.46, 13.233], [3.582, -3.172, 13.25], [10.185, -7.149, 13.042], [10.051, -3.794, 13.232], [11.743, -14.082, 15.432], [15.941, -17.138, 15.201], [20.17, -20.051, 15.018], [11.694, -19.506, 15.497], [15.983, -22.349, 15.205], [20.115, -14.746, 15.437], [9.642, -15.223, 15.212], [13.815, -18.266, 15.486], [18.178, -21.289, 15.519], [9.625, -20.722, 15.189], [13.811, -12.81, 15.124], [18.048, -15.892, 15.445], [11.688, -16.692, 15.501], [15.9, -19.702, 15.47], [20.158, -22.795, 14.99], [11.71, -11.356, 15.402], [15.923, -14.295, 15.162], [20.07, -17.257, 15.384], [9.62, -12.592, 15.381], [13.822, -15.568, 15.286], [18.072, -18.645, 15.233], [9.612, -17.966, 15.317], [13.798, -20.916, 15.301], [18.068, -13.168, 15.358], [10.183, -11.174, 17.53], [14.406, -14.16, 17.387], [18.612, -17.214, 17.527], [10.162, -16.608, 17.513], [14.414, -19.62, 17.558], [18.598, -22.633, 17.589], [8.103, -12.422, 17.554], [12.322, -15.395, 17.557], [16.502, -18.362, 17.502], [7.979, -17.773, 17.303], [12.322, -20.816, 17.556], [16.488, -13.003, 17.454], [10.198, -13.929, 17.554], [14.408, -16.895, 17.503], [18.583, -19.829, 17.563], [10.176, -19.287, 17.508], [14.435, -11.56, 17.397], [18.615, -14.498, 17.571], [8.079, -9.675, 17.436], [12.304, -12.699, 17.547], [16.484, -15.68, 17.452], [8.091, -15.128, 17.419], [12.296, -18.101, 17.583], [16.517, -21.111, 17.548], [8.699, -13.744, 19.684], [12.913, -16.738, 19.684], [17.127, -19.733, 19.684], [8.699, -19.134, 19.684], [12.913, -11.348, 19.684], [17.127, -14.342, 19.684], [10.806, -12.546, 19.684], [15.02, -15.54, 19.684], [19.234, -18.535, 19.684], [10.806, -17.936, 19.684], [15.02, -20.93, 19.684], [19.234, -13.145, 19.684], [8.699, -11.048, 19.684], [12.913, -14.043, 19.684], [17.127, -17.038, 19.684], [8.699, -16.439, 19.684], [12.913, -19.433, 19.684], [17.127, -22.428, 19.684], [10.806, -15.241, 19.684], [15.02, -18.235, 19.684], [19.234, -21.23, 19.684], [10.806, -20.631, 19.684], [15.02, -12.845, 19.684], [19.234, -15.84, 19.684], [11.508, -13.943, 21.829], [15.722, -16.938, 21.829], [19.936, -19.932, 21.829], [11.508, -19.333, 21.829], [15.722, -22.328, 21.829], [19.936, -14.542, 21.829], [9.401, -15.141, 21.829], [13.615, -18.136, 21.829], [17.83, -21.13, 21.829], [9.401, -20.531, 21.829], [13.615, -12.745, 21.829], [17.83, -15.74, 21.829], [11.508, -16.638, 21.829], [15.722, -19.633, 21.829], [19.936, -22.628, 21.829], [11.508, -11.248, 21.829], [15.722, -14.243, 21.829], [19.936, -17.237, 21.829], [9.401, -12.446, 21.829], [13.615, -15.44, 21.829], [17.83, -18.435, 21.829], [9.401, -17.836, 21.829], [13.615, -20.831, 21.829], [17.83, -13.045, 21.829]]}, "run_times": ["search of a film's placings with PET-MAD (204 atoms): 239 s on 16 vCPUs (Intel Xeon).", "r²SCAN+rVV10 relaxation of a slab, 5 runs (96 to 204 atoms): 104 to 996 s each on 16 vCPUs (AMD EPYC, Intel Xeon).", "r²SCAN+rVV10 levels of a slab (204 atoms): 362 s on 16 vCPUs (Intel Xeon)."]}